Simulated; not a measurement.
{"formula": "PbCdAs2O7", "space_group": "P-1", "property": "orbital make-up of the electronic states", "method": {"name": "r²SCAN, with Löwdin's projections of the states", "program": "our DFT code", "known_error": "In our tests on 61 crystals, our DFT code and VASP agreed within 0.05 eV on a centre and 1 point on a share nine times in ten, but another choice of orbitals often changes a share by 10 to 60% of itself, and typically moves a centre by 0.1 eV, or by 0.3 for an early metal's d and 0.7 for a metal's p."}, "notes": ["Our DFT code projects the states on free atoms' orbitals, made orthogonal by Löwdin's method, and our own script averages over energy, so counts and shares are approximate.", "A shell's centre is the mean energy of the middle 80% of its filled states, over all its element's atoms, and its marks are the means around their 10% and 90% points. Its count includes its share of the bonds, so a formally empty shell has one too.", "What a shell has below the lowest energy that is counted, as in the 2s bands of N, O and F, is left out, so its count can be short.", "In our tests against measurement (in arXiv:1505.05245 and arXiv:2007.11150), r²SCAN put the d states of Zn and Cd 1.6 to 3.2 eV too high.", "Energies are from the valence-band top, and states are counted down to −12 eV, or −17 for Pb 6s, Cd 4d and As 4s. A shell may have gaps between its marks, so its centre is a mean and needn't be a level. Weight in a distant band can pull a mark far out, and the centre too.", "The shares of the highest filled and the lowest empty state are means over any states that are degenerate with them. Those within 0.3 eV can differ, since a flatter band nearby can outweigh that state.", "These states are calculated without spin–orbit coupling, which would split Pb 6p.", "The remaining notes are on the crystal's structure and ground state.", "The gap in r²SCAN is typically 20 to 30% too narrow, by our tests."], "caution": "Some of these results are doubtful; see the notes after them.", "values": {"filled_shells": {"Pb 6s": {"electrons_per_atom": 1.9, "centre_eV": -4.75, "lower_mark_eV": -7.1, "upper_mark_eV": -0.2}, "Pb 6p": {"electrons_per_atom": 0.8, "centre_eV": -2.93, "lower_mark_eV": -5.7, "upper_mark_eV": -1.2}, "Cd 4d": {"electrons_per_atom": 9.9, "centre_eV": -6.05, "lower_mark_eV": -6.7, "upper_mark_eV": -4.1}, "As 4s": {"electrons_per_atom": 0.5, "centre_eV": -8.61, "lower_mark_eV": -9.7, "upper_mark_eV": -5.7}, "As 4p": {"electrons_per_atom": 1.2, "centre_eV": -4.77, "lower_mark_eV": -7.3, "upper_mark_eV": -2.6}, "O 2p": {"electrons_per_atom": 5.0, "centre_eV": -2.5, "lower_mark_eV": -6.2, "upper_mark_eV": -0.6}}, "shares_within_0.3_eV_of_the_valence_band_top_percent": {"O 2p": 76, "Pb 6s": 18, "Cd 4d": 2, "Pb 6p": 1, "As 4p": 1, "the rest": 2}, "shares_within_0.3_eV_of_the_conduction_band_bottom_percent": {"O 2p": 19, "As 4s": 16, "Pb 6p": 16, "As 4p": 2, "Pb 6s": 1, "the rest": 45}, "shares_of_the_highest_filled_state_percent": {"O 2p": 72, "Pb 6s": 22, "Pb 6p": 2, "Cd 4d": 1, "As 4p": 1, "the rest": 2}, "shares_of_the_lowest_empty_state_percent": {"Pb 6p": 20, "O 2p": 18, "As 4s": 15, "As 4p": 1, "the rest": 44}}, "structure": {"cell": {"a": 5.858, "b": 7.149, "c": 7.555, "alpha": 101.13, "beta": 91.68, "gamma": 98.13}, "sites": [["Pb", "2i", 0.2263, 0.2774, 0.4345], ["Cd", "2i", 0.1776, 0.1658, 0.8974], ["As", "2i", 0.2908, 0.67, 0.8893], ["As", "2i", 0.3311, 0.7805, 0.3186], ["O", "2i", 0.0935, 0.8213, 0.8865], ["O", "2i", 0.1148, 0.9107, 0.3237], ["O", "2i", 0.2054, 0.4486, 0.7695], ["O", "2i", 0.2953, 0.6168, 0.1089], ["O", "2i", 0.3285, 0.6405, 0.4723], ["O", "2i", 0.4037, 0.0916, 0.6677], ["O", "2i", 0.4397, 0.2266, 0.1363]], "relaxed_in": "r²SCAN", "starting_structure": "a guess, made by putting other elements into another crystal's structure, and relaxing or resizing it with learned potentials"}, "ground_state": {"method": "r²SCAN", "program": "our DFT code", "energy_above_hull_meV_per_atom": 0, "magnetic_order": "none"}, "notes_on_the_results": {"notes": ["The rest of the states lies in shells that aren't named, such as most elements' outer s, or in no orbital, as between the atoms. At the conduction-band bottom it is so large that the named shells are a poor description. Most metals' empty p shells aren't projected on, so their neighbours' counts and shares take in part of that weight."]}, "run_times": {"this_property": ["Our DFT code, r²SCAN single point with density of states (22 atoms, 80 k-points, 640-point k-mesh for the density of states): 1.9 min on 16 vCPUs (Intel Xeon)."]}}